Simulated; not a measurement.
{"formula": "AgAlO2", "space_group": "R-3m", "property": "Seebeck coefficient against doping and temperature", "of": {"carriers": "electrons"}, "method": {"name": "Boltzmann equation at a constant relaxation time, on HSE06's bands with spin–orbit coupling, as our own script fitted them to its levels and r²SCAN's", "program": "The DFT code and BoltzTraP2 26.3.1", "known_error": "In our only tests with gaps over 1 eV in r²SCAN, on three oxides and TiCoSb, whose gaps reach 2.2 eV, it fell short of all 14 measured coefficients, typically by a third."}, "notes": ["BoltzTraP2 interpolated the bands from 565 k-points that symmetry leaves distinct, and misses further points near the edges by about 1 meV.", "Each mass is that of one parabolic band with as many electrons and the same conductivity or Seebeck coefficient.", "The values without an axis are for grains of all orientations side by side.", "While one sign of carrier conducts, the coefficient depends on how the relaxation time changes with energy, and not on its length. The second set of values has scattering in proportion to the density of states, which in doped crystals missed measurements by more, nearly always falling short, and sometimes had the wrong sign.", "The highest power factor is sought among the dopings of 10¹⁷ to 10²¹ per cm³ that give the coefficient the carriers' own sign, and leave the Fermi level within 0.5 eV of the gap.", "Doping only moves the Fermi level in the static crystal's bands, which is crude at 10²¹ per cm³. Phonon drag and polarons are left out, and whether the crystal can be so doped or so heated isn't calculated.", "The remaining notes are on the crystal's structure and ground state.", "r²SCAN puts Cu's and Ag's filled d levels too high, so such a compound's gap is typically 0.8 to 1.5 eV too narrow, and can close."], "structure": {"cell": {"a": 2.88, "c": 18.39}, "sites": [["Ag", "3a", 0, 0, 0], ["Al", "3b", 0, 0, 0.5], ["O", "6c", 0, 0, 0.1148]], "relaxed_in": "r²SCAN", "starting_structure": "a calculated one from the Materials Cloud three-dimensional crystals database, as copied in the data set Massive Atomic Diversity"}, "values": {"net_doping_per_cm3": [1e+18, 1e+19, 1e+20, 1e+21], "seebeck_coefficient_microvolt_per_K": {"300 K": [-438, -246, -89, -24], "600 K": [-532, -336, -156, -49], "900 K": [-590, -392, -205, -72]}, "seebeck_coefficient_with_scattering_by_density_of_states_microvolt_per_K": {"300 K": [-385, -197, -56, -7], "600 K": [-477, -282, -108, -14], "900 K": [-530, -333, -148, -24]}, "seebeck_coefficient_by_axis_microvolt_per_K": {"a": {"300 K": [-435, -242, -86, -21], "600 K": [-527, -330, -150, -43], "900 K": [-582, -384, -196, -65]}, "c": {"300 K": [-440, -247, -91, -26], "600 K": [-535, -339, -159, -51], "900 K": [-593, -396, -209, -75]}}, "conductivity_over_relaxation_time_1e18_per_ohm_m_s": {"300 K": [0.053, 0.52, 5.0, 39], "600 K": [0.05, 0.5, 4.8, 38], "900 K": [0.047, 0.47, 4.6, 37]}, "conductivity_over_relaxation_time_by_axis_1e18_per_ohm_m_s": {"a": {"300 K": [0.026, 0.26, 2.4, 16], "600 K": [0.024, 0.24, 2.3, 16], "900 K": [0.022, 0.22, 2.1, 15]}, "c": {"300 K": [0.1, 1.0, 10, 85], "600 K": [0.1, 1.0, 9.9, 84], "900 K": [0.098, 0.98, 9.6, 81]}}, "fermi_level_above_the_conduction_band_bottom_eV": {"300 K": [-0.07, 0.0, 0.11, 0.45], "600 K": [-0.19, -0.07, 0.09, 0.44], "900 K": [-0.34, -0.15, 0.05, 0.43]}, "conductivity_mass_in_electron_masses": {"300 K": [0.54, 0.54, 0.57, 0.72], "600 K": [0.56, 0.57, 0.59, 0.74], "900 K": [0.59, 0.6, 0.61, 0.76]}, "seebeck_mass_in_electron_masses": {"300 K": [0.65, 0.66, 0.68, 0.82], "600 K": [0.68, 0.68, 0.7, 0.82], "900 K": [0.7, 0.7, 0.72, 0.83]}, "highest_power_factor_over_relaxation_time_1e10_W_per_m_K2_s": {"300 K": 4.2, "600 K": 12, "900 K": 22}, "doping_at_that_power_factor_per_cm3": {"300 K": 5e+19, "600 K": 2e+20, "900 K": 3e+20}, "seebeck_coefficient_at_that_power_factor_microvolt_per_K": {"300 K": -133, "600 K": -129, "900 K": -127}, "gap_of_these_bands_eV": 2.79}, "ground_state": {"method": "r²SCAN", "program": "dft", "energy_above_hull_meV_per_atom": 0, "magnetic_order": "none"}, "notes_on_the_results": {"notes": ["The bands are r²SCAN's, corrected by a fit to HSE06's own levels at 64 k-points. Near the edges the fit misses a point that is left out of it by about 1 meV, on average.", "The bands have a gap of 2.80 eV, against a gap of 1.85 eV in r²SCAN with spin–orbit coupling.", "Within 0.3 eV of their bottom, the conduction bands have minima at Γ (one valley)."]}, "run_times": {"this_property": ["r²SCAN+SOC single point with band energies, 4 runs (4 atoms, 256 k-points): from 12 s (bands at 16 k-points) to 31 s (bands at 186 k-points) on 4 vCPUs, summing to 76 s.", "r²SCAN+SOC single point with band energies (4 atoms, 256 k-points, bands at 265 k-points): 6 s on 16 vCPUs (AMD EPYC).", "Gaussian-process model of a hybrid's correction to the bands, 3 runs: 1 to 2 s each on 4 vCPUs (Intel Xeon), summing to 4 s.", "HSE06+SOC single point with band energies, 2 runs (4 atoms, 121 k-points, light settings): 2.6 min (bands at 20 k-points) and 2.6 min (bands at 28 k-points) on 16 vCPUs (Intel Xeon).", "BoltzTraP2, band interpolation and Boltzmann transport (4 atoms, 2 bands, 565 irreducible k-points): 11 s on 4 vCPUs (Intel Xeon).", "BoltzTraP2, band interpolation and search for valleys (4 atoms, 2 bands, 565 irreducible k-points): 11 s on 4 vCPUs (Intel Xeon).", "Together these used 91 vCPU-minutes."]}}